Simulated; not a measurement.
{"formula": "SrCaMgAs2", "space_group": "Cmc2_1", "property": "effective masses", "method": {"name": "r²SCAN+rVV10 without spin–orbit coupling or phonons, as the bare bands' conductivity masses, averaged over each edge's carriers at 300 K", "program": "The DFT code and BoltzTraP2 26.3.1", "known_error": "In our tests against HSE06 with spin–orbit coupling, r²SCAN's mean masses were 8% off for the electrons of 12 semiconductors and 13% off for the holes of nine, which were mostly too light."}, "notes": ["A carrier's mass is the harmonic mean over directions.", "The distance to the next band is the least at one k-point, among the states within 0.1 eV of the edge.", "Coordinates of k are in the reciprocal axes of the conventional cell.", "The remaining notes are on the crystal's structure and ground state.", "The gap in r²SCAN+rVV10 is typically 20 to 30% too narrow, by our tests."], "structure": {"cell": {"a": 4.376, "b": 16.999, "c": 7.066}, "sites": [["Sr", "4a", 0, 0.1994, 0], ["Ca", "4a", 0, 0.0282, 0.309], ["Mg", "4a", 0, 0.404, 0.1455], ["As", "4a", 0, 0.1695, 0.5476], ["As", "4a", 0, 0.4419, 0.519]], "relaxed_in": "r²SCAN+rVV10", "starting_structure": "a calculated one, made by putting other elements into a structure from the Materials Project or the Crystallography Open Database and relaxing it with the learned potential PET-OMat"}, "values": {"electron_mass_mₑ": 0.36, "electron_masses_by_direction_mₑ": {"along a": 0.17, "along c": 0.75, "along b": 0.91}, "electron_density_of_states_mass_mₑ": 0.47, "effective_density_of_conduction_states_at_300_K_per_cm3": 8.1e+18, "conduction_bottom_at": "zone-boundary point k = (0, 1, 0)", "distance_to_the_next_conduction_band_eV": 1.19, "hole_mass_mₑ": 0.45, "hole_masses_by_direction_mₑ": {"along c": 0.2, "along b": 0.99, "along a": 1.3}, "hole_density_of_states_mass_mₑ": 0.61, "effective_density_of_valence_states_at_300_K_per_cm3": 1.2e+19, "valence_top_at": "Γ", "distance_to_the_next_valence_band_eV": 0.18}, "ground_state": {"method": "r²SCAN+rVV10", "program": "dft", "energy_above_hull_meV_per_atom": 0, "magnetic_order": "none"}, "run_times": {"this_property": ["r²SCAN+rVV10 single point with band energies (10 atoms, 40 k-points, bands at 42 k-points): 20 s on 4 vCPUs (AMD EPYC).", "r²SCAN+rVV10 single point with band energies, 5 runs (10 atoms, 40 k-points): from 11 s (bands at 320 k-points) to 18 s (bands at 251 k-points) on 16 vCPUs (AMD EPYC), summing to 79 s.", "BoltzTraP2, band interpolation and Boltzmann transport (10 atoms, 4 bands, 609 irreducible k-points): 14 s on 4 vCPUs (Intel Xeon).", "Together these used 23 vCPU-minutes."]}}